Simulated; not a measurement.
{"formula": "C30H28Cl2N4O2Pt", "space_group": "P-1", "property": "Bader charges", "method": {"name": "r²SCAN+rVV10, with Bader's analysis of the density", "program": "our DFT code", "known_error": "In our tests on over 100 crystals, our DFT code's and VASP's mean charges of an element differed by 0.01 e in the median, and by about 0.3 e at most, in perchlorates, where our DFT code's match a calculation with all the electrons."}, "notes": ["Sites are numbered by element in the order of the structure's list, and are given only where an element's atoms differ by 0.05 e or more.", "A Bader charge is not an oxidation state: in a salt it's usually smaller, and in an alloy it also counts how the atoms share the space.", "Our own script averages the atoms' charges, and gives any maximum of the density on a bond between two like atoms of a non-metal or metalloid to those atoms.", "The values leave out spin–orbit coupling.", "The remaining notes are on the crystal's structure and ground state.", "In a crystal of molecules, the gap in r²SCAN+rVV10 was typically 35 to 45% narrower than by G₀W₀ in our tests.", "With spin–orbit coupling a gap in r²SCAN+rVV10 is usually too narrow, so it needn't be nearer the real one than the gap without."], "values": {"mean_charges_e": {"N": -0.87, "H": 0.06, "Pt": 0.72, "C": 0.12, "O": -0.81, "Cl": -0.54}, "charges_of_unlike_sites_e": {"N1": -1.18, "N2": -0.55, "C1": -0.04, "C2": -0.01, "C3": -0.04, "C4": -0.02, "C5": -0.06, "C6": 0.63, "C7": -0.04, "C8": -0.04, "C9": -0.03, "C10": 1.25, "C11": 0.01, "C12": -0.04, "C13": 0.31, "C14": -0.04, "C15": -0.03}, "mean_basin_volumes_Å3": {"N": 10.8, "H": 6.6, "Pt": 20.5, "C": 10.3, "O": 13.1, "Cl": 31.6}}, "structure": {"cell": {"a": 8.742, "b": 8.989, "c": 10.055, "alpha": 64.59, "beta": 72.79, "gamma": 68.93}, "sites": [["N", "2i", 0.1693, 0.0075, 0.8151], ["N", "2i", 0.357, 0.1361, 0.6197], ["H", "2i", 0.0076, 0.8012, 0.6984], ["H", "2i", 0.0734, 0.7089, 0.9706], ["H", "2i", 0.114, 0.5967, 0.2852], ["H", "2i", 0.1307, 0.3925, 0.076], ["H", "2i", 0.1694, 0.2646, 0.7504], ["H", "2i", 0.2056, 0.0974, 0.4575], ["H", "2i", 0.2751, 0.5904, 0.6519], ["H", "2i", 0.3272, 0.4891, 0.445], ["H", "2i", 0.3746, 0.6538, 0.1711], ["H", "2i", 0.406, 0.2136, 1.0037], ["H", "2i", 0.3996, 0.8946, 0.3664], ["H", "2i", 0.4305, 0.3357, 0.2792], ["H", "2i", 0.4507, 0.285, 0.6674], ["H", "2i", 0.462, 0.0781, 0.8091], ["Pt", "1a", 0, 0, 0], ["C", "2i", 0.032, 0.7548, 0.6087], ["C", "2i", 0.058, 0.2421, 0.5975], ["C", "2i", 0.0879, 0.1862, 0.4802], ["C", "2i", 0.0922, 0.6422, 0.3752], ["C", "2i", 0.1819, 0.6379, 0.5817], ["C", "2i", 0.185, 0.1748, 0.6978], ["C", "2i", 0.1944, 0.6291, 0.9405], ["C", "2i", 0.2115, 0.5819, 0.465], ["C", "2i", 0.2264, 0.4525, 0.9986], ["C", "2i", 0.2875, 0.8907, 0.775], ["C", "2i", 0.3184, 0.7058, 0.8404], ["C", "2i", 0.3817, 0.3516, 0.958], ["C", "2i", 0.4747, 0.1497, 0.6882], ["C", "2i", 0.4743, 0.6038, 0.7988], ["C", "2i", 0.5052, 0.4273, 0.8583], ["O", "2i", 0.3944, 0.9518, 0.6517], ["Cl", "2i", 0.1982, 0.009, 0.1042]], "relaxed_in": "r²SCAN+rVV10", "starting_structure": "a measured one from the Crystallography Open Database"}, "ground_state": {"method": "r²SCAN+rVV10", "program": "our DFT code", "energy_above_hull_meV_per_atom": 260, "magnetic_order": "none"}, "run_times": {"this_property": ["Our DFT code, r²SCAN+rVV10 single point with Bader charges (67 atoms, 80 k-points): 98 s on 16 vCPUs (AMD EPYC)."]}}